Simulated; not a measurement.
{"formula": "CaIrCuSi2", "space_group": "I-4m2", "property": "plasma frequency and Fermi velocity", "method": {"name": "r²SCAN", "program": "The DFT code and BoltzTraP2 26.3.1", "known_error": "In our tests on 28 metals, its plasma frequencies missed the measured ones by 13% in the median and were mostly too high, most of all in the magnets Fe and FeSn, at 1.7 and 2.6 times the measured."}, "notes": ["BoltzTraP2 interpolated the bands from 264 irreducible k-points. The sums over the Fermi surface are at 300 K, without spin–orbit coupling. The plasma frequency is Drude's, unscreened. All electrons are taken to have one mean free path λ, which isn't calculated. Correlations that make electrons heavier are left out."], "structure": {"cell": {"a": 4.058, "c": 9.963}, "sites": [["Ca", "2a", 0, 0, 0], ["Ir", "2c", 0, 0.5, 0.25], ["Cu", "2d", 0, 0.5, 0.75], ["Si", "4e", 0, 0, 0.3765]], "relaxed_in": "r²SCAN", "starting_structure": "a calculated one from the Alexandria database"}, "values": {"plasma_frequency_eV": 5.05, "rms_fermi_velocity_1e5_m_per_s": 6.48, "resistivity_times_mean_free_path_1e-16_ohm_m2": 13.1, "lowest_plasma_frequency_eV": 4.79, "highest_plasma_frequency_eV": 5.18, "resistivity_times_mean_free_path_along_best_axis_1e-16_ohm_m2": 12.5, "resistivity_times_mean_free_path_along_worst_axis_1e-16_ohm_m2": 14.6}, "ground_state": {"method": "r²SCAN", "program": "dft", "energy_above_hull_meV_per_atom": 68, "magnetic_order": "none"}, "notes_on_the_results": {"notes": ["The plasma frequency is 5.18 eV in the ab plane and 4.79 along c, with a root mean square of 5.05. On their own k-mesh, these sums have 0.38 states per eV and atom at the Fermi level.", "The resistivity times λ is 12.5 × 10⁻¹⁶ Ω m² in the ab plane and 14.6 along c, with a harmonic mean of 13.1."]}, "run_times": {"this_property": ["r²SCAN single point with band energies, 3 runs (5 atoms, 512 k-points): from 10 s (bands at 89 k-points) to 28 s (bands at 320 k-points) on 4 vCPUs (AMD EPYC), summing to 55 s.", "BoltzTraP2, band interpolation and Boltzmann transport, 2 runs (5 atoms, 4 bands): 7 s (89 irreducible k-points) and 8 s (264 irreducible k-points) on 4 vCPUs (Intel Xeon).", "Together these used 4.7 vCPU-minutes."]}}